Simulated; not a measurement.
{"subject": "Diffusion of one Ti adatom on bare tetragonal W₂N(001), of the β-Mo₂N type", "series": ["Adatoms on bare tetragonal W₂N(001), of the β-Mo₂N type, in which the adatom changes", "Ti adatoms on bare faces of compounds and semiconductors, in which the substrate changes"], "substrate": "The cell has W₆₄N₃₂ and one adatom, in 12.10 × 12.10 Å at 90°, and is 21.8 Å high. The slab was cut from the bulk crystal, with 4 atomic layers. The lowest 2 are held at the bulk's places. The best arrangements from annealing with the learned potential PET-MAD-S were at most 0.01 eV lower in DFT. Its lattice constants are r²SCAN+rVV10's. This ordered crystal is a model of the cubic phase, whose N atoms are disordered. So a structure in which the slab's atoms have moved far can count some of that gain as binding. The clean slab was relaxed in each semilocal method, also from one random shake, which found nothing lower by over 0.02 eV.", "method": {"rev-vdW-DF2": "Plane-wave PAW in the DFT code, with a cutoff of 510 eV (the middle of a smooth one), 3 × 3 k-points centred on Γ, Gaussian smearing of 0.15 eV extrapolated to zero, and a dipole correction. Sites and saddles were run without spin, unless a test of each found a lower magnetic state. Each site and saddle is converged to 0.03 eV/Å on DFT's own forces, and each saddle's DFT curvature along its path is negative or nearly zero, unless a doubt says otherwise. Forces had an SCF tolerance of 1e-6 eV an atom, which is looser than the default. Each energy had the default, and the program's search for lower electronic states. In a magnetic slab that search keeps the order of the slab's moments.", "r²SCAN+rVV10": "Converged in the same way in the same cell, with a cutoff of 510 eV. Its points began at rev-vdW-DF2's, and it had no search of its own for other sites or paths.", "RPBE": "Converged in the same way in the same cell, with a cutoff of 510 eV. rev-vdW-DF2's points didn't give its barriers, so it had a search of its own, from those paths.", "search": "The learned potential PET-MAD-S v1.6.0 and then PET-OMat-S v1.0.0, corrected to this case's 62 rev-vdW-DF2 points, proposed the structures. From 9 unlike places it found 5 sites and traced 7 paths between sites. Exchange with the surface's atoms isn't covered. Every energy here is DFT's, but which sites a saddle joins, and the stability of each point in other directions, rest on that corrected potential.", "left_out": "The energies have no zero-point or thermal part, and no spin–orbit coupling. The cell is neutral, and the surface has no defects but those named."}, "known_errors": ["Against 87 measured barriers on flat faces, mostly of metals, r²SCAN+rVV10's median error is 26% (0.08 eV), more often too high than too low, which misses our mark of 20%. Between cases that share an adatom or a substrate and differ by over 0.1 eV, it has the right order in 169 of 186 pairs, with a mean error of 47% of the mean difference. The measurements have errors too, and those of different laboratories sometimes differ severalfold. Only 9 of them aren't on metals (Ge(001), Si(001), TiO2(110), graphene), and there the median error is 31% (0.09 eV), or 26% in PBEsol.", "Against 26 measured adsorption energies of metal atoms, nearly all on metals, r²SCAN+rVV10's median error is 26% (0.53 eV; always guessing the measured median gives 15%), and it binds too strongly in 21. That misses our mark of 10%.", "A harder search from other starts, begun on another potential, was made for 19 random cases of this sort (4 slower ones, on the less symmetric faces above all, had not ended, and may do worse). It changed 1 of 18 barriers by over 0.03 eV (+0.12 eV), and 3 more had a value in only one of the searches. Rearranged structures are only met by chance, and it met one over 0.1 eV below the usual search's lowest in 4 of those cases. In one its lowest site was 0.1 eV (3%) lower.", "Thicker or wider slabs of this sort weren't tried with an adatom."], "meanings": "An adsorption energy is from the clean slab and the free atom, and is negative where the atom binds. A barrier for hopping is the highest saddle on the lowest route that was found from the adatom's lowest site to a copy of it, less that site's energy. A structure counts as rearranged, and not as a site, if an atom of the slab has left its place, or if the adatom lies over 2 Å below where it would touch the slab from above (by covalent radii).", "doubts": ["Some of these results are doubtful; see the notes after them."], "energies_eV": {"barrier for hopping, in the easiest direction": {"rev-vdW-DF2": 0.8, "r²SCAN+rVV10": 0.973, "RPBE": 0.812}, "adsorption energy": {"rev-vdW-DF2": -5.102, "r²SCAN+rVV10": -4.745, "RPBE": -4.369}, "adsorption energy in the rearranged structure": {"rev-vdW-DF2": -6.045}}, "agreement_between_methods": ["The barrier for hopping spans 0.173 eV among these 3 methods, or 20% of their mean size.", "The adsorption energy spans 0.733 eV among these 3 methods, or 15% of their mean size.", "They agree on the sign of each energy that more than one of them gives."], "rates_per_second": {"about": "At 25, 100, 250 and 400 °C, for crossing one copy of that saddle from the site that its barrier counts from, by transition-state theory with no tunnelling or recrossing. Every method takes rev-vdW-DF2's prefactors, which treat the adatom alone, on a held slab, as a quantum harmonic oscillator. The prefactors haven't been checked against measurements, and an error of 0.1 eV in a barrier changes a rate 49-fold at 25 °C and 5.6-fold at 400 °C.", "hopping, in the easiest direction": {"prefactor": "2.5e12, 2.5e12, 2.5e12, 2.4e12 (from vibrations of 2.5, 3.6 and 10.0 THz at the site, and 5.0 and 7.6 THz across the saddle)", "rev-vdW-DF2": "7.6e-2, 3.9e1, 4.8e4, 2.5e6", "r²SCAN+rVV10": "9.0e-5, 1.8e-1, 1.0e3, 1.3e5", "RPBE": "4.8e-2, 2.7e1, 3.7e4, 2.0e6", "fastest_over_slowest": "8.4e2, 2.2e2, 46, 20"}}, "routes_in_rev-vdW-DF2": {"barrier for hopping, in the easiest direction": "Routes of this height span the whole plane. On the corrected potential one of them has 3 moves, of 1.0, 2.4 and 1.0 Å, and advances by (-3.0, 3.0) Å."}, "sites_and_saddles_in_rev-vdW-DF2": {"lowest site": {"nearest_neighbours_A": "1 N at 1.92, 1 W at 2.79, 1 W at 2.81, 2 W at 2.84", "height_over_the_clean_slab's_outermost_atom_A": 1.52, "most_displaced_atom_of_the_slab": "N, by 0.40 Å", "adatom's_Bader_charge_e": 0.85, "adatom's_Hirshfeld_moment_muB": 0.0, "change_in_the_work_function_eV": -0.38, "atoms_around_the_adatom_A": "Ti 0.00 0.00 0.00; N -0.01 0.01 -1.92; W 1.49 -1.49 -1.83; W -1.51 1.51 -1.83; W -1.60 -1.59 -1.73; W 1.59 1.60 -1.73; W -0.01 0.01 -3.92"}, "saddle of the hop": {"energy_over_the_lowest_site_eV": 0.8, "nearest_neighbours_A": "1 W at 2.42, 1 N at 2.47, 1 W at 2.54", "height_over_the_clean_slab's_outermost_atom_A": 1.6, "most_displaced_atom_of_the_slab": "N, by 0.13 Å", "adatom's_Bader_charge_e": 0.75, "adatom's_Hirshfeld_moment_muB": 0.0, "change_in_the_work_function_eV": -0.35, "adatom's_rough_share_of_the_motion_along_the_path": 0.94, "atoms_around_the_adatom_A": "Ti 0.00 0.00 0.00; W -1.37 -0.28 -1.97; N 0.18 -1.83 -1.64; W 1.74 -0.21 -1.83; W -1.27 2.64 -1.84; N -2.93 1.24 -1.71; W 1.64 2.69 -1.92; N 3.26 1.24 -1.62; W 0.23 1.25 -3.65; W -1.41 -3.36 -1.85; W 1.67 -3.31 -1.94"}, "other site 1": {"energy_over_the_lowest_site_eV": 0.105, "nearest_neighbours_A": "2 W at 2.62, 2 W at 2.67", "height_over_the_clean_slab's_outermost_atom_A": 1.34, "most_displaced_atom_of_the_slab": "N, by 0.09 Å", "adatom's_Bader_charge_e": 0.73, "adatom's_Hirshfeld_moment_muB": 0.0, "change_in_the_work_function_eV": -0.26, "atoms_around_the_adatom_A": "Ti 0.00 0.00 0.00; W -1.49 1.49 -1.56; W 1.49 -1.49 -1.56; W 1.49 1.50 -1.63; W -1.50 -1.50 -1.63; W 0.00 0.00 -3.34; N -0.01 3.09 -1.40; N 3.09 -0.01 -1.40; N 0.01 -3.09 -1.40; N -3.09 0.01 -1.40"}, "other site 2": {"energy_over_the_lowest_site_eV": 0.21, "nearest_neighbours_A": "1 N at 1.87, 1 W at 2.48, 1 W at 2.78, 1 W at 2.86", "height_over_the_clean_slab's_outermost_atom_A": 1.71, "most_displaced_atom_of_the_slab": "N, by 1.14 Å, with its neighbours 1 Ti at 1.87, 1 W at 1.93 Å", "adatom's_Bader_charge_e": 0.91, "adatom's_Hirshfeld_moment_muB": 0.0, "change_in_the_work_function_eV": -0.39, "atoms_around_the_adatom_A": "Ti 0.00 0.00 0.00; N -1.12 1.24 -0.84; W 0.97 -0.86 -2.12; W -1.93 -0.69 -1.87; W 0.77 2.02 -1.88; W -2.16 2.27 -2.09; N 2.47 -2.36 -1.80; W -0.60 0.70 -3.95"}, "rearranged structure": {"energy_over_the_lowest_site_eV": -0.944, "nearest_neighbours_A": "1 N at 1.87, 1 W at 2.57, 1 W at 2.63, 1 W at 2.93, 1 W at 2.97", "height_over_the_clean_slab's_outermost_atom_A": 1.36, "most_displaced_atom_of_the_slab": "N, by 1.80 Å, with its neighbours 1 Ti at 1.87, 1 W at 1.99, 1 W at 2.01 Å", "adatom's_Bader_charge_e": 1.03, "adatom's_Hirshfeld_moment_muB": 0.0, "change_in_the_work_function_eV": -0.21, "atoms_around_the_adatom_A": "Ti 0.00 0.00 0.00; N 1.85 -0.04 -0.27; W -1.11 1.51 -1.77; W -1.24 -1.68 -1.61; W 2.01 1.47 -1.55; W 1.96 -1.48 -1.68; W 0.45 -0.03 -3.44; N -1.05 -1.51 -3.65"}}, "in_the_other_searches": {"RPBE": {"lowest site": {"nearest_neighbours_A": "1 N at 1.93, 2 W at 2.82, 2 W at 2.86", "size_of_the_adatom's_moment_muB": 0.0}, "saddle of the easiest hop": {"nearest_neighbours_A": "1 W at 2.45, 1 N at 2.46, 1 W at 2.55", "size_of_the_adatom's_moment_muB": 0.0}}}, "clean_surface": {"work_function_eV": {"rev-vdW-DF2": 4.22, "r²SCAN+rVV10": 3.87, "RPBE": 3.7}, "top_layer's_d_band_centre_from_the_Fermi_level_eV": {"rev-vdW-DF2": {"W": -0.22}}, "largest_Hirshfeld_moment_of_an_atom_muB": {"rev-vdW-DF2": 0.0, "r²SCAN+rVV10": 0.42, "RPBE": 0.0}}, "free_atom": {"moment_muB": {"rev-vdW-DF2": 3.5, "r²SCAN+rVV10": 4.0, "RPBE": 3.7}, "note": "Each is that method's lowest state, while the real atom has 2 unpaired electrons (by ASE's table)."}, "notes_on_the_results": {"doubts": ["The search met a structure in which the atom has gone beneath the surface, or displaced or reacted with its atoms, and which is 0.94 eV lower in rev-vdW-DF2 and 1.17 eV lower in RPBE. So any barriers are those of a metastable adatom, and the barrier to that structure, which wasn't calculated, may be lower.", "For the other site 1, the program warned in r²SCAN+rVV10 that it couldn't confirm the electronic state as the lowest.", "The clean slab is magnetic in r²SCAN+rVV10 (up to 0.42 μB on an atom), but not in rev-vdW-DF2 and RPBE. That magnetism may be an error of the functional, which its values then carry."]}, "run_times": ["r²SCAN+rVV10 relaxation of a clean slab (96 atoms): 4,241 s on 16 vCPUs (AMD EPYC).", "rev-vdW-DF2 relaxation of a clean slab, 2 runs (96 atoms): 83 to 609 s each on 16 vCPUs (AMD EPYC).", "search for sites and paths on the learned potential PET-MAD-S v1.6.0 (97 atoms): 1,346 s on 8 vCPUs (AMD EPYC).", "rev-vdW-DF2 single points that steer the search in the DFT code, 13 runs (97 atoms): 69 to 827 s each on 16 vCPUs (AMD EPYC, AMD EPYC 9755, Intel Xeon).", "search for sites and paths on the learned potential PET-OMat-S v1.0.0, corrected to the DFT points so far, 7 runs (97 atoms): 194 to 767 s each on 8 vCPUs (AMD EPYC, Intel Xeon).", "rev-vdW-DF2 points that settle a minimum, and its search for lower states, in the DFT code, 5 runs (97 atoms): 810 to 1,940 s each on 16 vCPUs (AMD EPYC, AMD EPYC 9755, Intel Xeon).", "rev-vdW-DF2 points that settle a saddle, and its search for lower states, in the DFT code, 4 runs (97 atoms): 864 to 1,454 s each on 16 vCPUs (AMD EPYC, Intel Xeon).", "rev-vdW-DF2 single point of a clean slab, with the search for lower states, in the DFT code (96 atoms): 494 s on 16 vCPUs (AMD EPYC).", "rev-vdW-DF2 states of a free atom in the DFT code (1 atoms): 124 s on 8 vCPUs (AMD EPYC).", "rev-vdW-DF2 single points for the adatom's vibrations in the DFT code, 2 runs (97 atoms): 351 to 974 s each on 16 vCPUs (Intel Xeon).", "r²SCAN+rVV10 single point of a clean slab, with the search for lower states, in the DFT code (96 atoms): 2,862 s on 16 vCPUs (AMD EPYC).", "r²SCAN+rVV10 states of a free atom in the DFT code (1 atoms): 75 s on 8 vCPUs (AMD EPYC).", "r²SCAN+rVV10 points that settle a minimum, and its search for lower states, in the DFT code, 3 runs (97 atoms): 1,854 to 2,282 s each on 32 vCPUs (AMD EPYC 9755, Intel Xeon).", "r²SCAN+rVV10 points that settle a saddle, and its search for lower states, in the DFT code (97 atoms): 3,222 s on 32 vCPUs (AMD EPYC 9755).", "RPBE relaxation of a clean slab, 2 runs (96 atoms): 103 to 472 s each on 16 vCPUs (AMD EPYC).", "RPBE single point of a clean slab, with the search for lower states, in the DFT code (96 atoms): 574 s on 16 vCPUs (AMD EPYC).", "RPBE states of a free atom in the DFT code (1 atoms): 61 s on 8 vCPUs (AMD EPYC).", "RPBE points that settle a minimum, and its search for lower states, in the DFT code, 3 runs (97 atoms): 932 to 1,153 s each on 16 vCPUs (AMD EPYC, Intel Xeon, Intel Xeon 6975P-C).", "RPBE points that settle a saddle, and its search for lower states, in the DFT code (97 atoms): 1,218 s on 16 vCPUs (Intel Xeon 6975P-C).", "RPBE single points that steer the search in the DFT code (97 atoms): 808 s on 16 vCPUs (Intel Xeon Platinum 8175M)."]}